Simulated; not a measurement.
{"formula": "LiBaAs", "space_group": "P-6m2", "property": "point defect", "of": {"defect": "Fe on Li's site"}, "method": {"name": "DD-RSH-CAM supercell at one k-point, with the atoms held where r²SCAN+rVV10 left them after a search in PBEsol, and corrected for its size", "program": "VASP 6.6.1, with our DFT code for the band gap and the permittivities, our DFT code for the step to the valence-band top, and pydefect 0.10.1 for the correction", "known_error": "Only four levels of V to Ni in semiconductors were checked, which were 0.5 eV from measured ones on average and up to 1.2. Any check of this hybrid's levels against measurement, here or in the notes, used r²SCAN's step from the supercell's highest filled level to the valence-band top. None was repeated with the hybrid's own step, which is used here. That step is calculated in our DFT code, and is taken to be the same in VASP."}, "notes": ["Charges from +3 to −3 were calculated, in a supercell of 48 atoms whose images lie 11.9 Å apart. There, at one mean-value k-point, away from Γ, VASP relaxed 34 defect structures with PBEsol, and then, with r²SCAN+rVV10, the best at each charge that the defect held. A relaxation stops, often at its first step in the second functional, once it is predicted to gain under 4 meV more in the first or 8 meV in the second, and that gain is counted. One that runs out of steps may have up to 50 meV left. The size correction (after Kumagai and Oba) uses a static permittivity of 14 to 31 by axis.", "Where Fe has a partly filled d or f shell, its levels are less sure, since its structures and spins come from semilocal functionals, and a hybrid too can misplace such a shell.", "Only the nearest neighbours are listed, so longer bonds may be left out.", "The remaining notes are on the crystal's structure and ground state.", "A real form can lie above another if it is made at high pressure or temperature. DFT can also misrank two forms, as r²SCAN puts rutile above anatase, and hcp Co above bcc."], "caution": "The crystal's structure or ground state is in some doubt; see the notes after the results.", "values": {"host_band_gap_eV": 1.34, "stable_charges": [1, 0], "transition_levels": [{"charges": "+1/0", "above_valence_band_eV": 1.25, "below_conduction_band_eV": 0.09}]}, "structure": {"cell": {"a": 4.506, "c": 4.571}, "sites": [["Li", "1a", 0, 0, 0], ["Ba", "1d", "1/3", "2/3", 0.5], ["As", "1e", "2/3", "1/3", 0]], "relaxed_in": "r²SCAN+rVV10", "starting_structure": "a calculated one from the Materials Project"}, "ground_state": {"method": "r²SCAN+rVV10", "program": "our DFT code", "energy_above_hull_meV_per_atom": 44, "magnetic_order": "none"}, "notes_on_the_results": {"notes": ["VASP then ran DD-RSH-CAM on three of the defect's structures and on the perfect cell, with the atoms held. Those are the states that were stable in r²SCAN or might become so, with any other spin that lay lowest in PBEsol but that neither of the two could hold, and the hybrid hasn't tested any other charge. The valence-band top is the perfect cell's highest level, moved by DD-RSH-CAM's own step from its k-point to the true top, and the gap of 1.3 eV is DD-RSH-CAM's by our DFT code. The step from the perfect cell's highest filled level to the valence-band top is 0.41 eV, by two DD-RSH-CAM runs in our DFT code on r²SCAN+rVV10's structures: the perfect supercell at its one k-point, and the crystal's own cell on a k-mesh. Having only one k-point shifts that level, usually downwards through the exact exchange, and counting the step from it cancels that error. DD-RSH-CAM's share of exact exchange falls from 100% at short range to 12% at long range, which is the inverse of the crystal's electronic permittivity, and is half way between at 0.4 Å.", "As the Fermi level rises through the gap, the defect's charge goes from +1 to 0. (+1/0) lies 1.25 eV above the valence-band top and 0.09 eV below the conduction-band bottom. No negative state was found to be stable in the gap (though the crossing (0/−1) lies only 0.16 eV inside the conduction band).", "Counting from the valence-band top, the study from r²SCAN+rVV10's energies, in HSE06's gap of 1.2 eV, has (+1/0) at 1.01 eV. That puts (+1/0) 0.21 eV below HSE06's conduction-band bottom.", "At a charge of +1, with four unpaired electrons and 98% of the atoms' spin on one Fe, it has 3 As at 2.48 Å, where Li had 3 As at 2.60 Å. At a charge of 0, with three unpaired electrons and 93% of the atoms' spin on one Fe, it has 3 As at 2.52 to 2.57 Å, where Li had 3 As at 2.60 Å.", "The remaining notes are on the crystal's structure and ground state.", "The crystal lies 44 meV per atom above another structure of this formula, one built by analogy with a form of LiBaP, in space group P6_3/mmc.", "At its size, the gap in r²SCAN+rVV10 is typically 20 to 40% too narrow, by our tests, and can be under half the real one."]}, "run_times": {"this_property": ["Our DFT code, r²SCAN DFPT permittivity and Born charges with their ground state (3 atoms, 7×7×7 k-mesh, further k-points of its own for the field's response): 51 s on 4 vCPUs (AMD EPYC).", "Our DFT code, RPA@r²SCAN dielectric matrix at one q-point with its ground state (3 atoms, 2×2×2 k-mesh, 722 empty bands, 150 eV screening cutoff): 10 s on 4 vCPUs (Intel Xeon).", "Our DFT code, DD-RSH-CAM single point (3 atoms, 6×6×6 k-mesh): 25 s on 16 vCPUs (Intel Xeon).", "Our DFT code, DD-RSH-CAM's screened stand-in single point with band energies (3 atoms, 6×6×6 k-mesh, bands at 1 k-point): 12 s on 16 vCPUs (AMD EPYC).", "Our DFT code, r²SCAN single point, 2 runs (3 atoms): 7 s (5×5×5 k-mesh) and 7 s (8×8×8 k-mesh) on 4 vCPUs (AMD EPYC).", "Our DFT code, r²SCAN single point with band energies, 2 runs (3 atoms, 7×7×7 k-mesh): 7 s (bands at 3 k-points) and 11 s (bands at 133 k-points) on 4 vCPUs (AMD EPYC).", "Our DFT code, HSE06 single point with band energies (3 atoms, 6×6×6 k-mesh, bands at 1 k-point): 21 s on 16 vCPUs (AMD EPYC).", "Our DFT code, r²SCAN single point with band energies (3 atoms, 7×7×7 k-mesh, bands at 4 k-points): 8 s on 4 vCPUs (Intel Xeon).", "Our DFT code, r²SCAN DFPT Γ-point phonons, permittivity and Born charges with their ground state (3 atoms, 7×7×7 k-mesh, further k-points of its own for the field's response): 59 s on 4 vCPUs (Intel Xeon).", "pydefect, finite-size charge corrections, 40 runs: 1 to 4 s each on 4 vCPUs (AMD EPYC), summing to 86 s.", "Our DFT code, DD-RSH-CAM single point of the perfect supercell for the step to the valence-band top (48 atoms, 1 k-point): 9 s on 16 vCPUs (Intel Xeon).", "Our DFT code, DD-RSH-CAM single point with band edges for the step to the valence-band top (3 atoms, 294 k-points): 5 s on 16 vCPUs (Intel Xeon).", "Its runs, timed or not, include those on the perfect crystal, and the semilocal search for the defect's structures."]}}